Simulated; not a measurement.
{"material": "amorphous Ga₀.₆Hf₀.₄O₁.₇ on Si", "family": "amorphous insulators on silicon, germanium and other cubic channels", "design": {"channel": "Si", "host": "Ga", "guest": "Hf", "share": 0.4, "nitrogen": 0}, "what": "one cell of amorphous Ga₀.₆Hf₀.₄O₁.₇", "formula": "Ga24Hf16O68", "method": "Quenched from the melt with the learned potential PET-MAD, which also gave the vibrations, and relaxed with its cell in r²SCAN (our DFT code). The gap with vibrations is from one snapshot, so its difference from the gap at rest is noisy. A gap is at Γ. It passes over one filled level for every 20 anions, and up to as many empty ones that are spread over fewer than ten atoms. The optical permittivity is from r²SCAN in VASP.", "check_against_measurements": {"summary": "This method failed its check, against internal photoemission from one group on 12 channels and photoemission from seven groups on silicon. Between channels, a change in the insulator's conduction edge over the channel's valence edge was 0.68 eV off (root mean square), where 0.5 was allowed and predicting no change gives 0.70. A change of insulator was 0.69 eV off for electrons, against 0.64, and 0.87 for holes, against 0.92. Without silica, both were about twice as far off as predicting no change. Against internal photoemission, the conduction edges of insulators other than silica lay 0.5 eV too low on silicon, on average, and 0.5 eV too high on germanium. Barriers for holes were 0.7 eV too high on average, and Al₂O₃'s and HfO₂'s on silicon 0.9 to 2.3 eV too high. Nine of the alloy channels weren't compared, SiGe among them. The channel's gap, which the barrier for electrons subtracts, is unchecked, as are the density, the permittivity and the bonds.", "properties": {}}, "caveats": ["By our own rule, a cell is partly crystallised if its cations' strongest Bragg peak is over half a perfect crystal's. Glassy ones have 0.15 to 0.4 of it, and some lie between.", "The hybrid's gaps of these glasses can miss those of real films by about 2 eV either way. Silica's is 9.9 eV against a measured 8.9 (Afanas'ev and Stesmans, 2000)."], "quench_ps": 13.8, "partly_crystallised": false, "density_g_cm3": 6.146, "optical_permittivity_zz": 3.419, "gap_ev": {"r2scan": 3.407, "hse06": 4.501, "dielectric_dependent_pbe0": 5.666, "dielectric_dependent_pbe0_with_vibrations": 5.578}, "cations": {"Ga": {"anions_around": 4.333, "median_bond_angstrom": 1.87}, "Hf": {"anions_around": 6.375, "median_bond_angstrom": 2.107}}, "largest_force_left_ev_angstrom": 0.211, "structure_from_learned_potential": {"lattice_angstrom": [[11.57, 0.0, 0.0], [0.0, 11.57, 0.0], [0.0, 0.0, 11.57]], "sites_fractional": [["O", 0.2795, 0.1493, 0.7742], ["Ga", 0.1604, 0.9495, 0.3234], ["O", 0.0312, 0.4872, 0.9147], ["O", 0.4262, 0.5405, 0.5397], ["Ga", 0.1269, 0.5818, 0.0054], ["Ga", 0.8941, 0.1477, 0.9222], ["O", 0.6575, 0.0195, 0.5329], ["O", 0.8136, 0.196, 0.2063], ["Ga", 0.542, 0.7789, 0.6973], ["O", 0.2934, 0.9193, 0.2401], ["O", 0.2112, 0.4452, 0.0531], ["Hf", 0.2551, 0.4932, 0.5057], ["Ga", 0.0202, 0.1567, 0.4606], ["O", 0.675, 0.5255, 0.4477], ["O", 0.8135, 0.1096, 0.7916], ["O", 0.4972, 0.9519, 0.3424], ["Ga", 0.5649, 0.5689, 0.8397], ["Ga", 0.531, 0.7951, 0.3702], ["O", 0.512, 0.4051, 0.3106], ["O", 0.5573, 0.4022, 0.8561], ["O", 0.6124, 0.8975, 0.7759], ["O", 0.0105, 0.5101, 0.1984], ["O", 0.7838, 0.3437, 0.8048], ["O", 0.3444, 0.7666, 0.0229], ["O", 0.4608, 0.1809, 0.4207], ["Ga", 0.1651, 0.1555, 0.1695], ["Hf", 0.2926, 0.2033, 0.4319], ["O", 0.4217, 0.9984, 0.0633], ["O", 0.5222, 0.7267, 0.8846], ["O", 0.5006, 0.782, 0.53], ["O", 0.2657, 0.3036, 0.5718], ["O", 0.1637, 0.0719, 0.4302], ["O", 0.2741, 0.5732, 0.2299], ["Ga", 0.5136, 0.0351, 0.4786], ["Hf", 0.7583, 0.3966, 0.979], ["Hf", 0.8966, 0.0373, 0.2241], ["O", 0.2614, 0.6635, 0.459], ["O", 0.5644, 0.1566, 0.7419], ["O", 0.5413, 0.15, 0.2009], ["O", 0.0132, 0.2214, 0.8441], ["Hf", 0.4537, 0.5361, 0.228], ["O", 0.0685, 0.3847, 0.6985], ["Ga", 0.577, 0.5258, 0.5714], ["Hf", 0.6789, 0.1158, 0.0991], ["O", 0.8797, 0.4401, 0.58], ["O", 0.6889, 0.246, 0.3994], ["O", 0.8974, 0.0631, 0.4055], ["O", 0.6069, 0.6271, 0.6937], ["Hf", 0.9873, 0.7051, 0.2346], ["Ga", 0.5556, 0.2587, 0.3176], ["O", 0.6418, 0.8133, 0.0746], ["Hf", 0.0877, 0.3265, 0.9703], ["Ga", 0.6718, 0.0443, 0.7952], ["Ga", 0.9534, 0.5025, 0.4544], ["O", 0.1907, 0.6383, 0.8713], ["O", 0.9033, 0.6366, 0.3737], ["Ga", 0.4144, 0.0826, 0.7146], ["Hf", 0.2772, 0.7525, 0.1856], ["O", 0.3009, 0.1495, 0.2492], ["Ga", 0.4174, 0.0325, 0.2218], ["O", 0.3777, 0.758, 0.7169], ["O", 0.6259, 0.3771, 0.6095], ["Hf", 0.3304, 0.1027, 0.9464], ["Hf", 0.7493, 0.5674, 0.2958], ["O", 0.7797, 0.4449, 0.15], ["O", 0.0161, 0.2679, 0.3486], ["O", 0.9051, 0.8612, 0.2305], ["Hf", 0.9201, 0.2948, 0.6931], ["Ga", 0.63, 0.3068, 0.7516], ["O", 0.4119, 0.9822, 0.843], ["O", 0.7234, 0.99, 0.221], ["Ga", 0.1781, 0.2569, 0.6999], ["O", 0.8667, 0.0572, 0.045], ["O", 0.1774, 0.1536, 0.0103], ["O", 0.1137, 0.7, 0.106], ["Ga", 0.145, 0.5024, 0.7824], ["Ga", 0.7596, 0.1178, 0.4715], ["Hf", 0.5214, 0.887, 0.955], ["Ga", 0.3436, 0.695, 0.8698], ["Ga", 0.7494, 0.3681, 0.4954], ["Ga", 0.7411, 0.8318, 0.2112], ["O", 0.6967, 0.5652, 0.94], ["O", 0.8204, 0.228, 0.5685], ["O", 0.4438, 0.4766, 0.0743], ["O", 0.088, 0.2962, 0.1519], ["Ga", 0.3611, 0.6989, 0.569], ["O", 0.91, 0.3088, 0.0184], ["O", 0.402, 0.5472, 0.8424], ["Hf", 0.1634, 0.4409, 0.2433], ["O", 0.1217, 0.7967, 0.3025], ["O", 0.0469, 0.1842, 0.6144], ["O", 0.3846, 0.0411, 0.5694], ["O", 0.1035, 0.4927, 0.4121], ["Ga", 0.6826, 0.6605, 0.0617], ["O", 0.2249, 0.362, 0.8479], ["O", 0.2737, 0.3591, 0.3558], ["O", 0.4323, 0.7166, 0.2708], ["O", 0.2119, 0.5536, 0.6529], ["Hf", 0.9111, 0.338, 0.2146], ["O", 0.6351, 0.0236, 0.9568], ["O", 0.6739, 0.2592, 0.0094], ["Hf", 0.3811, 0.4027, 0.9391], ["O", 0.073, 0.0363, 0.2152], ["O", 0.4182, 0.2375, 0.9675], ["O", 0.8178, 0.679, 0.1562], ["O", 0.6113, 0.5917, 0.1863], ["O", 0.8442, 0.4209, 0.3581], ["O", 0.6797, 0.7517, 0.3345]]}, "structure_after_r2scan": {"lattice_angstrom": [[11.531, 0.009, -0.078], [0.009, 11.571, 0.096], [-0.078, 0.096, 11.375]], "sites_fractional": [["O", 0.2757, 0.1457, 0.773], ["Ga", 0.1635, 0.9465, 0.3272], ["O", 0.0323, 0.4827, 0.894], ["O", 0.4284, 0.5181, 0.4565], ["Ga", 0.1137, 0.5854, 0.9909], ["Ga", 0.8968, 0.1156, 0.8917], ["O", 0.6674, 0.033, 0.5548], ["O", 0.8152, 0.1953, 0.2015], ["Ga", 0.5243, 0.7766, 0.6986], ["O", 0.2979, 0.9179, 0.2465], ["O", 0.201, 0.454, 0.0497], ["Hf", 0.2586, 0.4787, 0.5042], ["Ga", 0.0299, 0.1533, 0.4643], ["O", 0.6854, 0.5399, 0.4648], ["O", 0.8254, 0.0725, 0.7612], ["O", 0.5068, 0.9557, 0.3506], ["Ga", 0.5505, 0.566, 0.8448], ["Ga", 0.5187, 0.7935, 0.3797], ["O", 0.5808, 0.4178, 0.307], ["O", 0.5363, 0.4022, 0.8502], ["O", 0.6083, 0.8975, 0.7578], ["O", 0.0079, 0.5059, 0.2042], ["O", 0.7818, 0.3417, 0.8013], ["O", 0.3256, 0.7713, 0.0293], ["O", 0.4757, 0.1932, 0.4125], ["Ga", 0.1676, 0.1514, 0.1695], ["Hf", 0.3058, 0.1974, 0.4308], ["O", 0.4319, 0.9942, 0.0615], ["O", 0.5243, 0.7348, 0.8808], ["O", 0.4718, 0.7716, 0.5364], ["O", 0.2812, 0.2983, 0.5712], ["O", 0.1704, 0.0695, 0.4347], ["O", 0.2682, 0.5761, 0.2418], ["Ga", 0.5267, 0.0506, 0.4779], ["Hf", 0.7654, 0.4033, 0.9784], ["Hf", 0.8969, 0.0386, 0.225], ["O", 0.2282, 0.6541, 0.4892], ["O", 0.5652, 0.1599, 0.7337], ["O", 0.5467, 0.1522, 0.1933], ["O", 0.0025, 0.2272, 0.8438], ["Hf", 0.4491, 0.5276, 0.2613], ["O", 0.0953, 0.4026, 0.6761], ["Ga", 0.5578, 0.5222, 0.5556], ["Hf", 0.6833, 0.1207, 0.087], ["O", 0.8845, 0.4565, 0.5865], ["O", 0.699, 0.2405, 0.4038], ["O", 0.9042, 0.0577, 0.4139], ["O", 0.5621, 0.6151, 0.6883], ["Hf", 0.9772, 0.7039, 0.231], ["Ga", 0.5756, 0.2633, 0.3042], ["O", 0.6408, 0.819, 0.0732], ["Hf", 0.084, 0.3261, 0.9717], ["Ga", 0.6765, 0.0378, 0.7315], ["Ga", 0.9537, 0.5078, 0.4514], ["O", 0.1875, 0.6413, 0.8574], ["O", 0.8981, 0.6366, 0.3714], ["Ga", 0.4144, 0.0919, 0.7129], ["Hf", 0.2686, 0.7504, 0.1905], ["O", 0.3067, 0.1453, 0.2488], ["Ga", 0.4248, 0.03, 0.2209], ["O", 0.3589, 0.7706, 0.733], ["O", 0.6155, 0.3775, 0.6057], ["Hf", 0.3289, 0.0961, 0.9472], ["Hf", 0.7305, 0.5585, 0.2927], ["O", 0.7724, 0.4455, 0.1525], ["O", 0.0114, 0.2599, 0.348], ["O", 0.8979, 0.8614, 0.2283], ["Hf", 0.9309, 0.3202, 0.6907], ["Ga", 0.6233, 0.3113, 0.7544], ["O", 0.413, 0.9855, 0.8374], ["O", 0.7237, 0.9938, 0.2171], ["Ga", 0.1872, 0.2606, 0.6976], ["O", 0.8764, 0.0654, 0.0379], ["O", 0.1757, 0.151, 0.0077], ["O", 0.1005, 0.6964, 0.0992], ["Ga", 0.176, 0.5012, 0.7763], ["Ga", 0.7771, 0.1252, 0.4818], ["Hf", 0.5387, 0.9006, 0.9431], ["Ga", 0.3384, 0.7042, 0.8858], ["Ga", 0.7454, 0.3758, 0.4998], ["Ga", 0.7327, 0.8338, 0.2155], ["O", 0.6896, 0.5659, 0.9376], ["O", 0.8265, 0.2417, 0.5782], ["O", 0.4108, 0.4197, 0.134], ["O", 0.0956, 0.2935, 0.1547], ["Ga", 0.3248, 0.6957, 0.5995], ["O", 0.918, 0.3341, 0.0295], ["O", 0.4016, 0.5574, 0.9091], ["Hf", 0.1658, 0.4401, 0.2396], ["O", 0.1174, 0.7961, 0.3001], ["O", 0.0512, 0.1976, 0.6171], ["O", 0.3908, 0.0577, 0.5608], ["O", 0.1036, 0.4758, 0.4166], ["Ga", 0.6695, 0.6648, 0.0582], ["O", 0.2309, 0.3575, 0.8518], ["O", 0.2817, 0.3569, 0.3536], ["O", 0.4223, 0.7149, 0.2798], ["O", 0.298, 0.5319, 0.6705], ["Hf", 0.911, 0.3407, 0.2185], ["O", 0.65, 0.0291, 0.9433], ["O", 0.6737, 0.2703, 0.0054], ["Hf", 0.3765, 0.3953, 0.9683], ["O", 0.0742, 0.0335, 0.2175], ["O", 0.4184, 0.2284, 0.9667], ["O", 0.8044, 0.6761, 0.1581], ["O", 0.5877, 0.5945, 0.1768], ["O", 0.8404, 0.4202, 0.3641], ["O", 0.6669, 0.7504, 0.3371]]}, "run_times": ["r²SCAN and HSE06 on the channel's crystal in our DFT code (8 atoms): 26 s on 16 vCPUs (Intel Xeon).", "melt, quench and vibrations of the glass with PET-MAD, 6 runs (108 atoms): 5,828 to 6,264 s each on 4 vCPUs (AMD EPYC).", "r²SCAN relaxation of the glass in our DFT code, 6 runs (108 atoms): 236 to 1,474 s each on 16 vCPUs (AMD EPYC, Intel Xeon).", "levels of the glass in our DFT code, once with HSE06 and twice with dielectric-dependent PBE0, 6 runs (108 atoms): 441 to 980 s each on 16 vCPUs (AMD EPYC, Intel Xeon).", "melt and quench of the insulator on the channel with PET-MAD, 10 runs (231 atoms): 1,062 to 1,667 s each on 16 vCPUs (AMD EPYC).", "r²SCAN relaxation of the stack in our DFT code, 10 runs (231 atoms): 153 to 307 s each on 16 vCPUs (AMD EPYC, Intel Xeon)."]}